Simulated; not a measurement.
{"formula": "La3BeCrS7", "space_group": "P6_3", "property": "infrared spectrum", "method": {"name": "r²SCAN, from the harmonic vibrations at Γ and the Born charges, with those charges from Berry phases, and with the electronic permittivity in HSE06", "program": "dft", "known_error": "In our tests of r²SCAN on 200 measured infrared and Raman lines of 41 crystals, half of the frequencies were within 1.6% and nine in ten within 7%, soft ones worst, but no intensity was compared with a measurement; none of those tests was on a magnet."}, "notes": ["In our tests HSE06's electronic permittivity was 5% below the measured one in MnO, and 7 to 25% below PBEsol+U's in four oxides.", "By symmetry, the optical modes are 12E2, seen in Raman spectra alone; 11A + 11E1, seen in both Raman and infrared spectra; and 12B, seen in neither.", "Only a few kinds of bond are examined in naming a mode's motion, so it may also stretch others.", "The lines are at their harmonic, transverse frequencies. Stability away from Γ wasn't calculated. Intensities are areas, averaged over directions and for a mole of the formula as it's written. A relative one has the largest as 100, and is null where symmetry forbids the line. Brackets give the direction of the field that is absorbed. Only the main shares of the kinetic energy are given.", "The remaining notes are on the crystal's structure and ground state.", "r²SCAN can choose the wrong magnetic order, or give one to a crystal that really has none."], "caution": "Some of these results are doubtful; see the notes after them.", "structure": {"cell": {"a": 10.161, "c": 6.004}, "sites": [["La", "6c", 0.1422, 0.3907, 0], ["Be", "2b", "1/3", "2/3", 0.4135], ["Cr", "2a", 0, 0, 0.3019], ["S", "2b", "1/3", "2/3", 0.7632], ["S", "6c", 0.0794, 0.2153, 0.5557], ["S", "6c", 0.1117, 0.5914, 0.2857]], "relaxed_in": "r²SCAN", "starting_structure": "a calculated one from the Materials Project"}, "values": {"infrared_active_lines": 22, "strongest_line_cm-1": 164, "its_intensity_km_per_mol": 1257, "total_intensity_km_per_mol": 6340, "highest_polar_longitudinal_frequency_cm-1": 543, "lines": [{"frequency_cm-1": 58, "symmetry": "A (∥ c)", "relative_intensity": 1, "raman_active": true, "kinetic_energy": "La 74%, S 20%"}, {"frequency_cm-1": 68, "symmetry": "E1 (⊥ c)", "relative_intensity": 1, "raman_active": true, "kinetic_energy": "La 88%"}, {"frequency_cm-1": 69, "symmetry": "E2", "relative_intensity": null, "raman_active": true, "kinetic_energy": "La 90%"}, {"frequency_cm-1": 76, "symmetry": "B", "relative_intensity": null, "raman_active": false, "kinetic_energy": "La 88%"}, {"frequency_cm-1": 77, "symmetry": "A (∥ c)", "relative_intensity": 9, "raman_active": true, "kinetic_energy": "S 44%, La 29%, Cr 27%"}, {"frequency_cm-1": 83, "symmetry": "E2", "relative_intensity": null, "raman_active": true, "kinetic_energy": "La 86%"}, {"frequency_cm-1": 89, "symmetry": "B", "relative_intensity": null, "raman_active": false, "kinetic_energy": "La 84%"}, {"frequency_cm-1": 100, "symmetry": "E1 (⊥ c)", "relative_intensity": 4, "raman_active": true, "kinetic_energy": "La 80%"}, {"frequency_cm-1": 119, "symmetry": "E2", "relative_intensity": null, "raman_active": true, "kinetic_energy": "La 85%"}, {"frequency_cm-1": 126, "symmetry": "E1 (⊥ c)", "relative_intensity": 26, "raman_active": true, "kinetic_energy": "S 44%, La 29%, Cr 27%"}, {"frequency_cm-1": 143, "symmetry": "B", "relative_intensity": null, "raman_active": false, "kinetic_energy": "La 94%"}, {"frequency_cm-1": 162, "symmetry": "A (∥ c)", "relative_intensity": 19, "raman_active": true, "kinetic_energy": "S 56%, La 43%"}, {"frequency_cm-1": 164, "symmetry": "E1 (⊥ c)", "relative_intensity": 100, "raman_active": true, "kinetic_energy": "S 68%, La 25%", "motion": "shifts BeS₄ groups"}, {"frequency_cm-1": 170, "symmetry": "A (∥ c)", "relative_intensity": 5, "raman_active": true, "kinetic_energy": "La 64%, S 34%"}, {"frequency_cm-1": 173, "symmetry": "E2", "relative_intensity": null, "raman_active": true, "kinetic_energy": "S 77%"}, {"frequency_cm-1": 182, "symmetry": "B", "relative_intensity": null, "raman_active": false, "kinetic_energy": "S 93%", "motion": "turns BeS₄ groups"}, {"frequency_cm-1": 186, "symmetry": "A (∥ c)", "relative_intensity": 14, "raman_active": true, "kinetic_energy": "S 82%, La 15%"}, {"frequency_cm-1": 187, "symmetry": "E2", "relative_intensity": null, "raman_active": true, "kinetic_energy": "S 55%, Cr 42%"}, {"frequency_cm-1": 197, "symmetry": "E2", "relative_intensity": null, "raman_active": true, "kinetic_energy": "S 79%", "motion": "turns BeS₄ groups"}, {"frequency_cm-1": 203, "symmetry": "B", "relative_intensity": null, "raman_active": false, "kinetic_energy": "S 60%, Cr 36%"}, {"frequency_cm-1": 203, "symmetry": "E1 (⊥ c)", "relative_intensity": 2, "raman_active": true, "kinetic_energy": "S 93%", "motion": "turns BeS₄ groups"}, {"frequency_cm-1": 208, "symmetry": "A (∥ c)", "relative_intensity": 15, "raman_active": true, "kinetic_energy": "S 88%", "motion": "turns BeS₄ groups"}, {"frequency_cm-1": 214, "symmetry": "B", "relative_intensity": null, "raman_active": false, "kinetic_energy": "S 75%"}, {"frequency_cm-1": 218, "symmetry": "E1 (⊥ c)", "relative_intensity": 6, "raman_active": true, "kinetic_energy": "S 99%"}, {"frequency_cm-1": 221, "symmetry": "B", "relative_intensity": null, "raman_active": false, "kinetic_energy": "S 89%"}, {"frequency_cm-1": 224, "symmetry": "E2", "relative_intensity": null, "raman_active": true, "kinetic_energy": "S 93%"}, {"frequency_cm-1": 232, "symmetry": "E2", "relative_intensity": null, "raman_active": true, "kinetic_energy": "S 92%"}, {"frequency_cm-1": 232, "symmetry": "E1 (⊥ c)", "relative_intensity": 5, "raman_active": true, "kinetic_energy": "S 97%", "motion": "bends BeS₄ groups"}, {"frequency_cm-1": 244, "symmetry": "E1 (⊥ c)", "relative_intensity": 20, "raman_active": true, "kinetic_energy": "S 96%"}, {"frequency_cm-1": 251, "symmetry": "E2", "relative_intensity": null, "raman_active": true, "kinetic_energy": "S 64%, Cr 35%", "motion": "stretches Cr–S"}, {"frequency_cm-1": 253, "symmetry": "A (∥ c)", "relative_intensity": 57, "raman_active": true, "kinetic_energy": "Cr 57%, S 42%", "motion": "stretches Cr–S"}, {"frequency_cm-1": 264, "symmetry": "E2", "relative_intensity": null, "raman_active": true, "kinetic_energy": "S 92%"}, {"frequency_cm-1": 279, "symmetry": "E2", "relative_intensity": null, "raman_active": true, "kinetic_energy": "S 97%"}, {"frequency_cm-1": 281, "symmetry": "E1 (⊥ c)", "relative_intensity": 64, "raman_active": true, "kinetic_energy": "S 79%, Cr 16%"}, {"frequency_cm-1": 285, "symmetry": "B", "relative_intensity": null, "raman_active": false, "kinetic_energy": "S 99%"}, {"frequency_cm-1": 293, "symmetry": "A (∥ c)", "relative_intensity": 4, "raman_active": true, "kinetic_energy": "S 95%", "motion": "bends BeS₄ groups"}, {"frequency_cm-1": 303, "symmetry": "B", "relative_intensity": null, "raman_active": false, "kinetic_energy": "S 67%, Cr 32%", "motion": "stretches Cr–S"}, {"frequency_cm-1": 311, "symmetry": "B", "relative_intensity": null, "raman_active": false, "kinetic_energy": "S 85%", "motion": "bends BeS₄ groups"}, {"frequency_cm-1": 312, "symmetry": "A (∥ c)", "relative_intensity": 2, "raman_active": true, "kinetic_energy": "S 98%", "motion": "stretches Cr–S"}, {"frequency_cm-1": 319, "symmetry": "A (∥ c)", "relative_intensity": 5, "raman_active": true, "kinetic_energy": "S 98%", "motion": "stretches Be–S symmetrically"}, {"frequency_cm-1": 327, "symmetry": "B", "relative_intensity": null, "raman_active": false, "kinetic_energy": "S 91%", "motion": "stretches Be–S symmetrically"}, {"frequency_cm-1": 336, "symmetry": "E1 (⊥ c)", "relative_intensity": 7, "raman_active": true, "kinetic_energy": "S 58%, Cr 39%", "motion": "stretches Cr–S"}, {"frequency_cm-1": 468, "symmetry": "E1 (⊥ c)", "relative_intensity": 83, "raman_active": true, "kinetic_energy": "Be 87%", "motion": "stretches Be–S antisymmetrically"}, {"frequency_cm-1": 487, "symmetry": "E2", "relative_intensity": null, "raman_active": true, "kinetic_energy": "Be 84%", "motion": "stretches Be–S antisymmetrically"}, {"frequency_cm-1": 520, "symmetry": "A (∥ c)", "relative_intensity": 54, "raman_active": true, "kinetic_energy": "Be 90%", "motion": "stretches Be–S antisymmetrically"}, {"frequency_cm-1": 528, "symmetry": "B", "relative_intensity": null, "raman_active": false, "kinetic_energy": "Be 90%", "motion": "stretches Be–S antisymmetrically"}]}, "ground_state": {"method": "r²SCAN", "program": "dft", "energy_above_hull_meV_per_atom": 25, "magnetic_order": "antiferromagnetic"}, "notes_on_the_results": {"notes": ["The second strongest line, at 468 cm⁻¹, is 83% as strong as the strongest, so a small error could make them change places.", "The Born charges, as means over directions and each element's atoms, are 4.26 for La, 1.74 for Be, 2.20 for Cr and −2.39 for S. A line's dipole needn't follow from the mean Born charges, since their principal values run from 3.26 to 5.41 for La, from 1.44 to 3.72 for Cr and from −3.30 to −1.86 for S.", "The remaining notes are on the crystal's structure and ground state.", "Without a U, the gap in r²SCAN of a compound with moments on an open d shell can be several times too narrow."]}, "run_times": {"this_property": ["r²SCAN finite-difference Γ-point phonons with their ground state (24 atoms, 45 k-points, spin-polarised): 39 min on 16 vCPUs (Intel Xeon).", "r²SCAN single point with Berry-phase polarisation, 25 runs (24 atoms, 45 k-points, spin-polarised): 15 to 91 s each on 16 vCPUs, summing to 18 min.", "HSE06 single point (24 atoms, 12 k-points, spin-polarised): 60 s on 16 vCPUs (AMD EPYC).", "HSE06 DFPT permittivity and Born charges with their ground state (24 atoms, 12 k-points, further k-points of its own for the field's response, spin-polarised): 8.3 min on 32 vCPUs (Intel Xeon).", "Together these used 20 vCPU-hours."]}}